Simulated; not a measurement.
{"material": "amorphous B₅₃Si₄₇ oxide", "nominal_atomic_percent": {"B": 19.38, "O": 63.44, "Si": 17.18}, "how_its_cells_were_made": "The learned potential PET-MAD-S 1.6 cooled 6 melts of about 101 atoms (starting temperature 4000 to 4500 K) at 110 to 120 K/ps, with its pressure corrected to DFT's, to 45% of their starting temperature, and then to 300 K in a few ps. VASP, in r²SCAN+rVV10 without spin, then relaxed each glass's atoms and volume at 0 K. Springs kept the hot anions from pairing. So fast a quench leaves more disorder than a real glass has, and the composition may really crystallise or unmix.", "cell": "Number 5 of 6. One cell's values scatter about the glass's.", "atoms_in_the_cell": {"B": 18, "O": 61, "Si": 17}, "structure": {"method": "A learned potential's quench, last relaxed in r²SCAN+rVV10 by our DFT code.", "cubic_cell_side_angstrom": 10.792, "positions_angstrom": {"B": [[5.19, 3.22, 1.79], [2.75, 6.05, 1.16], [1.43, 1.89, 0.71], [8.69, 7.4, 0.3], [6.48, 3.45, 5.36], [9.18, 6.48, 6.86], [5.94, 10.23, 4.26], [8.19, 9.37, 3.63], [0.84, 8.96, 4.35], [6.42, 4.87, 8.89], [2.99, 5.07, 4.98], [10.77, 8.96, 9.07], [5.26, 8.13, 5.15], [9.77, 4.98, 2.68], [0.39, 5.15, 0.66], [2.16, 2.96, 5.7], [4.96, 0.92, 2.6], [6.79, 8.54, 0.97]], "O": [[9.04, 10.05, 6.03], [1.47, 5.59, 1.34], [7.39, 2.75, 4.61], [2.02, 8.67, 3.73], [9.61, 8.42, 0.53], [0.35, 5.21, 10.07], [4.5, 7.83, 4.05], [5.39, 4.59, 2.04], [9.64, 9.56, 8.57], [9.48, 2.68, 7.85], [3.28, 9.42, 10.79], [5.08, 0.68, 7.47], [9.63, 6.3, 2.99], [5.44, 8.56, 0.93], [5.74, 9.39, 5.32], [7.41, 3.98, 8.63], [6.44, 4.81, 5.36], [3.89, 2.87, 8.43], [3.59, 5.49, 0.23], [3.02, 2.0, 6.19], [4.97, 3.09, 0.42], [9.78, 5.68, 7.79], [7.31, 1.38, 8.76], [10.09, 4.74, 1.37], [0.57, 10.26, 4.67], [5.61, 7.22, 6.08], [9.27, 9.7, 2.83], [5.58, 2.81, 6.18], [7.11, 9.75, 7.84], [7.48, 7.36, 0.94], [0.89, 9.76, 9.66], [5.56, 10.42, 9.81], [8.91, 6.5, 10.12], [4.95, 0.19, 3.76], [9.63, 0.33, 0.57], [0.25, 7.63, 8.96], [8.13, 8.13, 4.18], [1.65, 0.54, 0.8], [2.33, 2.71, 0.05], [6.12, 5.25, 10.17], [7.18, 10.29, 3.69], [5.7, 5.42, 7.88], [8.59, 2.07, 2.26], [0.88, 3.15, 6.17], [9.2, 6.09, 5.56], [0.26, 2.39, 1.2], [2.5, 6.12, 4.29], [9.55, 4.0, 3.61], [3.2, 7.05, 1.95], [0.17, 0.79, 6.87], [9.65, 1.49, 4.64], [8.56, 7.65, 7.2], [7.45, 9.74, 0.96], [2.83, 0.67, 9.26], [8.87, 2.65, 10.45], [3.88, 5.22, 6.02], [4.74, 0.35, 1.39], [5.14, 2.27, 2.74], [2.54, 3.82, 4.7], [10.76, 7.97, 4.7], [1.18, 2.56, 8.64]], "Si": [[8.79, 2.58, 3.8], [8.57, 9.26, 7.39], [9.05, 9.79, 1.23], [10.23, 0.25, 5.53], [0.2, 2.32, 7.4], [5.41, 5.65, 6.32], [2.63, 2.27, 9.29], [9.43, 7.13, 4.35], [2.14, 10.45, 10.32], [8.28, 2.65, 8.94], [3.04, 7.43, 3.51], [5.02, 4.76, 0.42], [4.78, 9.92, 0.34], [9.52, 1.91, 0.94], [4.41, 2.1, 7.04], [6.26, 0.18, 8.47], [10.24, 6.25, 9.23]]}}, "density": {"method": "The volume that VASP's r²SCAN+rVV10 gave after the learned potential's quench.", "known_error": "It was 4% from the measured density (root mean square) in 45 oxide glasses and dense films.", "g_per_cm3": 2.18}, "thermal_conductivity": {"method": "Calculated by the harmonic theory of Allen and Feldman, in r²SCAN+rVV10 without spin, by our plane-wave PAW DFT code. That relaxed the cell's atoms again at its volume, to 0.003 eV/Å, and found its force constants by perturbation theory, at 500 eV and Γ. They were interpolated to 4×4×4 wavevectors, with the long-ranged forces of the Born charges. A mode's diffusivity sums its couplings to the others by the heat flux, and we gave that sum's delta function a Gaussian's standard deviation of 1.9 meV, which is four spacings of the lower half of the modes. The modes have Bose–Einstein statistics, and the structure is frozen at every temperature. Anharmonicity, the long free paths of sound waves, any electrons' heat and a film's interfaces are left out.", "known_error": "It usually reads low, and it failed its check on films. For about 55 bulk oxide glasses at room temperature, it gave a median 0.8 of the measured value, and 0.65 to 1.1 for eight in ten. About a quarter of those were measured as diffusivities, which we multiplied by our own heat capacities. For 19 oxide and nitride films the median was 0.8 too, but that range was 0.5 to 1.6, and it predicted the changes between one laboratory's films no better than assuming none. In–Zn and In–Ga–Zn oxides read 0.45 to 0.75, and no oxide of Hf or Zr could be checked. Other temperatures are nearly unchecked, and the cold values can be much lower still, as Si₃N₄'s was at 100 K.", "at_300_k_w_per_m_k": 0.687, "along_x_y_and_z_at_300_k_w_per_m_k": [0.803, 0.598, 0.66], "by_temperature_w_per_m_k": {"100 K": 0.347, "150 K": 0.469, "200 K": 0.56, "250 K": 0.631, "300 K": 0.687, "400 K": 0.771, "500 K": 0.829, "600 K": 0.87}}, "dielectric_response": {"method": "Perturbation theory in r²SCAN+rVV10 by our DFT code, on a shifted 2×2×2 mesh, with the ions' part from the harmonic modes at Γ. One soft mode can dominate that part in a cell.", "known_error": "These weren't themselves checked against measurements. In 356 oxide cells both constants were a median 2% above those of a method in VASP, whose static constant erred by about 25% against measured oxides. That one was 1.6 to 1.8 times too high for five of nine films with much La or Zr, and only 0.4 to 0.6 of the four highest measured constants, those of Nb₂O₅, SrTa₂O₆, LaLuO₃ and a bismuth borate.", "electronic_dielectric_constant": 2.22, "static_dielectric_constant": 3.74, "mean_born_charges_e": {"B": 2.21, "O": -1.56, "Si": 3.28}}, "run_times": ["r²SCAN+rVV10 relaxation, perturbation theory with a field and Allen–Feldman sums in our DFT code (96 atoms): 355 s on 16 vCPUs (AMD EPYC)."]}